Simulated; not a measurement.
{"material": "amorphous Si₇₂Ca₁₇Mg₁₁ oxynitride with 59% N", "nominal_atomic_percent": {"Ca": 7.3, "Mg": 4.72, "N": 33.66, "O": 23.39, "Si": 30.93}, "how_its_cells_were_made": "The learned potential PET-MAD-S 1.6 cooled 6 melts of about 101 atoms (starting temperature 3800 to 4200 K) at 83 to 91 K/ps, with its pressure corrected to DFT's, to 45% of their starting temperature, and then to 300 K in a few ps. VASP, in r²SCAN+rVV10 without spin, then relaxed each glass's atoms and volume at 0 K. Springs kept the hot anions from pairing. So fast a quench leaves more disorder than a real glass has, and the composition may really crystallise or unmix.", "cell": "Number 3 of 6. One cell's values scatter about the glass's.", "atoms_in_the_cell": {"Ca": 7, "Mg": 4, "N": 34, "O": 24, "Si": 32}, "structure": {"method": "A learned potential's quench, last relaxed in r²SCAN+rVV10 by our DFT code.", "cubic_cell_side_angstrom": 10.73, "positions_angstrom": {"Ca": [[8.12, 7.29, 10.47], [2.66, 9.93, 6.83], [1.03, 0.95, 9.41], [6.77, 10.41, 7.24], [10.2, 8.07, 5.39], [7.16, 1.25, 10.69], [4.52, 10.73, 3.33]], "Mg": [[0.14, 4.7, 9.99], [1.79, 8.61, 9.62], [7.86, 6.5, 7.53], [5.71, 6.58, 2.12]], "N": [[2.29, 2.93, 3.13], [2.38, 3.25, 6.12], [9.62, 6.88, 3.33], [3.75, 7.31, 8.02], [0.4, 0.73, 2.68], [2.3, 9.92, 2.61], [8.0, 4.56, 2.81], [10.56, 2.12, 6.54], [9.34, 0.73, 0.6], [6.35, 6.73, 9.02], [9.16, 10.24, 7.13], [0.04, 4.73, 7.1], [6.46, 8.08, 6.74], [4.43, 2.74, 4.25], [5.03, 3.02, 6.85], [4.1, 5.6, 10.3], [1.36, 6.37, 9.16], [9.72, 5.75, 0.82], [9.27, 9.1, 9.79], [3.78, 5.16, 2.34], [0.3, 10.21, 5.16], [6.26, 4.01, 9.14], [0.87, 5.13, 2.93], [9.29, 3.96, 4.85], [5.48, 9.35, 8.99], [2.62, 0.68, 4.82], [4.87, 0.33, 0.48], [8.1, 6.3, 5.46], [8.43, 3.42, 10.66], [4.31, 8.2, 2.6], [1.62, 7.23, 1.85], [2.25, 1.36, 0.55], [4.38, 3.06, 1.18], [1.47, 7.11, 6.42]], "O": [[10.49, 3.02, 1.67], [9.42, 9.03, 1.86], [1.89, 4.2, 0.66], [8.37, 3.34, 7.6], [9.89, 7.49, 7.66], [3.84, 8.31, 5.57], [4.02, 5.58, 6.02], [3.15, 4.61, 8.15], [1.06, 3.05, 8.82], [2.99, 10.34, 9.07], [2.88, 6.65, 4.22], [7.0, 2.73, 4.83], [8.57, 1.82, 3.0], [0.74, 9.86, 0.39], [4.11, 2.32, 9.41], [7.81, 8.66, 4.24], [0.75, 9.57, 8.22], [7.27, 7.66, 1.86], [3.3, 8.74, 0.22], [5.59, 0.61, 5.46], [8.73, 5.44, 8.97], [5.73, 6.94, 4.28], [6.51, 1.45, 8.57], [6.71, 5.45, 0.64]], "Si": [[5.45, 2.65, 8.5], [2.73, 2.33, 4.69], [3.74, 4.13, 6.71], [9.77, 9.86, 0.45], [2.84, 8.51, 1.79], [1.52, 0.22, 1.46], [1.05, 3.29, 7.23], [2.33, 6.0, 2.86], [5.58, 2.22, 5.41], [8.46, 8.11, 2.8], [9.83, 1.54, 1.97], [5.48, 7.89, 8.18], [9.55, 3.62, 6.5], [4.3, 9.93, 10.03], [3.87, 1.68, 0.22], [10.24, 0.44, 6.26], [8.33, 4.68, 1.07], [9.9, 9.16, 8.24], [3.04, 6.03, 8.97], [6.97, 7.54, 5.25], [1.15, 3.66, 2.13], [3.13, 6.96, 6.41], [3.91, 3.44, 2.81], [3.53, 4.51, 0.71], [8.01, 3.98, 9.11], [5.82, 5.44, 9.9], [1.34, 0.01, 3.93], [8.8, 5.5, 4.15], [4.22, 7.59, 4.14], [0.54, 6.37, 7.61], [8.17, 3.16, 3.82], [10.72, 6.36, 2.06]]}}, "density": {"method": "The volume that VASP's r²SCAN+rVV10 gave after the learned potential's quench.", "known_error": "It was 4% from the measured density (root mean square) in 45 oxide glasses and dense films.", "g_per_cm3": 2.87}, "thermal_conductivity": {"method": "Calculated by the harmonic theory of Allen and Feldman, in r²SCAN+rVV10 without spin, by our plane-wave PAW DFT code. That relaxed the cell's atoms again at its volume, to 0.003 eV/Å, and found its force constants by perturbation theory, at 500 eV and Γ. They were interpolated to 4×4×4 wavevectors, with the long-ranged forces of the Born charges. A mode's diffusivity sums its couplings to the others by the heat flux, and we gave that sum's delta function a Gaussian's standard deviation of 1.5 meV, which is four spacings of the lower half of the modes. The modes have Bose–Einstein statistics, and the structure is frozen at every temperature. Anharmonicity, the long free paths of sound waves, any electrons' heat and a film's interfaces are left out.", "known_error": "It usually reads low, and it failed its check on films. For about 55 bulk oxide glasses at room temperature, it gave a median 0.8 of the measured value, and 0.65 to 1.1 for eight in ten. About a quarter of those were measured as diffusivities, which we multiplied by our own heat capacities. For 19 oxide and nitride films the median was 0.8 too, but that range was 0.5 to 1.6, and it predicted the changes between one laboratory's films no better than assuming none. In–Zn and In–Ga–Zn oxides read 0.45 to 0.75, and no oxide of Hf or Zr could be checked. Other temperatures are nearly unchecked, and the cold values can be much lower still, as Si₃N₄'s was at 100 K.", "at_300_k_w_per_m_k": 1.04, "along_x_y_and_z_at_300_k_w_per_m_k": [0.958, 0.999, 1.16], "by_temperature_w_per_m_k": {"100 K": 0.453, "150 K": 0.675, "200 K": 0.836, "250 K": 0.953, "300 K": 1.04, "400 K": 1.16, "500 K": 1.23, "600 K": 1.27}}, "dielectric_response": {"method": "Perturbation theory in r²SCAN+rVV10 by our DFT code, on a shifted 2×2×2 mesh, with the ions' part from the harmonic modes at Γ. One soft mode can dominate that part in a cell.", "known_error": "These weren't themselves checked against measurements. In 356 oxide cells both constants were a median 2% above those of a method in VASP, whose static constant erred by about 25% against measured oxides. That one was 1.6 to 1.8 times too high for five of nine films with much La or Zr, and only 0.4 to 0.6 of the four highest measured constants, those of Nb₂O₅, SrTa₂O₆, LaLuO₃ and a bismuth borate.", "electronic_dielectric_constant": 3.41, "static_dielectric_constant": 8.92, "mean_born_charges_e": {"Ca": 2.38, "Mg": 2.17, "N": -2.28, "O": -1.97, "Si": 3.11}}, "run_times": ["r²SCAN+rVV10 relaxation, perturbation theory with a field and Allen–Feldman sums in our DFT code (101 atoms): 446 s on 16 vCPUs (AMD EPYC)."]}